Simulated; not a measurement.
{"formula": "LiTl2SnBr6", "space_group": "P2_1/c", "property": "orbital make-up of the electronic states", "method": {"name": "r²SCAN+rVV10, with Löwdin's projections of the states", "program": "our DFT code", "known_error": "In our tests on 61 crystals, our DFT code and VASP agreed within 0.05 eV on a centre and 1 point on a share nine times in ten, but another choice of orbitals often changes a share by 10 to 60% of itself, and typically moves a centre by 0.1 eV, or by 0.3 for an early metal's d and 0.7 for a metal's p."}, "notes": ["Our DFT code projects the states on free atoms' orbitals, made orthogonal by Löwdin's method, and our own script averages over energy, so counts and shares are approximate.", "A shell's centre is the mean energy of the middle 80% of its filled states, over all its element's atoms, and its marks are the means around their 10% and 90% points. Its count includes its share of the bonds, so a formally empty shell has one too.", "Energies are from the valence-band top, and states are counted down to −17 eV. A shell may have gaps between its marks, so its centre is a mean and needn't be a level. Weight in a distant band can pull a mark far out, and the centre too.", "The shares of the highest filled and the lowest empty state are means over any states that are degenerate with them. Those within 0.3 eV can differ, since a flatter band nearby can outweigh that state.", "The rest of the states lies in shells that aren't named, such as most elements' outer s, or in no orbital, as between the atoms. Most metals' empty p shells aren't projected on, so their neighbours' counts and shares take in part of that weight.", "These states are calculated without spin–orbit coupling, which would split Br 4p, Sn 5p and Tl 6p.", "The remaining notes are on the crystal's structure and ground state.", "r²SCAN+rVV10 can choose the wrong magnetic order, or give one to a crystal that really has none."], "caution": "The crystal's structure or ground state is in some doubt; see the notes after the results.", "values": {"filled_shells": {"Tl 6s": {"electrons_per_atom": 2.0, "centre_eV": -4.37, "lower_mark_eV": -5.6, "upper_mark_eV": -1.5}, "Tl 6p": {"electrons_per_atom": 0.8, "centre_eV": null, "lower_mark_eV": null, "upper_mark_eV": -2.3}, "Sn 5s": {"electrons_per_atom": 1.6, "centre_eV": -6.36, "lower_mark_eV": -10.6, "upper_mark_eV": -0.2}, "Sn 5p": {"electrons_per_atom": 1.7, "centre_eV": null, "lower_mark_eV": null, "upper_mark_eV": -3.5}, "Br 4p": {"electrons_per_atom": 5.4, "centre_eV": -2.81, "lower_mark_eV": -4.8, "upper_mark_eV": -1.7}}, "shares_within_0.3_eV_of_the_valence_band_top_percent": {"Br 4p": 61, "Sn 5s": 33, "Tl 6p": 1, "Tl 6s": 1, "the rest": 4}, "shares_within_0.3_eV_of_the_conduction_band_bottom_percent": {"Br 4p": 59, "Sn 5s": 35, "Tl 6p": 1, "the rest": 4}, "shares_of_the_highest_filled_state_percent": {"Br 4p": 62, "Sn 5s": 33, "Tl 6p": 1, "Tl 6s": 1, "the rest": 3}, "shares_of_the_lowest_empty_state_percent": {"Br 4p": 58, "Sn 5s": 34, "Tl 6p": 1, "the rest": 7}}, "structure": {"cell": {"a": 7.272, "b": 7.724, "c": 12.903, "beta": 123.94}, "sites": [["Li", "2a", 0, 0, 0], ["Tl", "4e", 0.2213, 0.0803, 0.7499], ["Sn", "2d", 0.5, 0, 0.5], ["Br", "4e", 0.148, 0.196, 0.4615], ["Br", "4e", 0.2729, 0.693, 0.465], ["Br", "4e", 0.3258, 0.0024, 0.2466]], "relaxed_in": "r²SCAN+rVV10", "starting_structure": "a calculated one from the Alexandria database"}, "ground_state": {"method": "r²SCAN+rVV10", "program": "our DFT code", "energy_above_hull_meV_per_atom": 60, "magnetic_order": "antiferromagnetic"}, "notes_on_the_results": {"notes": ["Part of Tl 6p lies far down, among the s bands, which pull its lower mark down to −15.3 eV, and can pull its centre too, which comes out at −5.15 eV, so neither is given as a value.", "Part of Sn 5p lies far down, among the s bands, which pull its lower mark down to −15.2 eV, and can pull its centre too, which comes out at −6.18 eV, so neither is given as a value.", "The remaining notes are on the crystal's structure and ground state.", "In r²SCAN+rVV10, a gap as narrow as this crystal's is often half the real one, or less."]}, "run_times": {"this_property": ["Our DFT code, r²SCAN+rVV10 single point with density of states (20 atoms, 100 k-points, 336-point k-mesh for the density of states, spin-polarised): 5.3 min on 16 vCPUs (Intel Xeon)."]}}